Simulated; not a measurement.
{"formula": "Mg3FeSi2O8", "space_group": "P2_1/c", "property": "effective masses", "method": {"name": "r²SCAN+U without spin–orbit coupling or phonons, as the bare bands' conductivity masses, averaged over each edge's carriers at 300 K", "program": "The DFT code and BoltzTraP2 26.3.1"}, "notes": ["A carrier's mass is the harmonic mean over directions.", "The distance to the next band is the least at one k-point, among the states within 0.1 eV of the edge.", "A density-of-states mass is that of one band with both spins which would hold as many carriers.", "The moments are held in their order, which a real crystal may have lost at 300 K. Another order, even of nearly the same energy, can halve or double a heavy mass.", "Values are capped at 50 mₑ. A heavier mass is only rough, and the interpolation's noise can make it far too light.", "These masses can depend strongly on the U, and with the same U two codes differed by a quarter in one of our tests. Real carriers in such a crystal may hop as small polarons, which are left out.", "Coordinates of k are in the reciprocal axes of the conventional cell.", "The remaining notes are on the crystal's structure and ground state.", "In our tests on oxides, the gap in r²SCAN with a U missed measured ones by 0.5 eV on average, and was about as often too wide as too narrow.", "r²SCAN+U can choose the wrong magnetic order, or give one to a crystal that really has none."], "caution": "Some of these results are doubtful; see the notes after them.", "values": {"electron_mass_mₑ": 19, "electron_masses_by_direction_mₑ": {"at 5° from the normal to the ab plane": 10, "at 5° from a": 16, "along b": "over 50"}, "electron_density_of_states_mass_mₑ": 9.1, "effective_density_of_conduction_states_at_300_K_per_cm3": 6.9e+20, "conduction_bottom_at": "Γ", "distance_to_the_next_conduction_band_of_its_spin_eV": 0.0, "distance_to_the_conduction_bottom_of_the_other_spin_eV": 0.1, "hole_mass_mₑ": "over 50", "hole_masses_by_direction_mₑ": {"at 3° from a": 33, "at 3° from the normal to the ab plane": "over 50", "along b": "over 50"}, "hole_density_of_states_mass_mₑ": 20, "effective_density_of_valence_states_at_300_K_per_cm3": 2.2e+21, "valence_top_at": "zone-boundary point k = (0, 0, 0.5)", "distance_to_the_next_valence_band_of_its_spin_eV": 0.0, "distance_to_the_valence_top_of_the_other_spin_eV": 0.76}, "structure": {"cell": {"a": 4.791, "b": 10.253, "c": 7.624, "beta": 128.26}, "sites": [["Mg", "2a", 0, 0, 0], ["Mg", "4e", 0.2567, 0.2226, 0.7489], ["Fe", "2d", 0.5, 0, 0.5], ["Si", "4e", 0.182, 0.5962, 0.2536], ["O", "4e", 0.0409, 0.0515, 0.7522], ["O", "4e", 0.1747, 0.1682, 0.4608], ["O", "4e", 0.248, 0.6626, 0.4718], ["O", "4e", 0.479, 0.0947, 0.2462]], "relaxed_in": "r²SCAN+U (U = 2.5 eV on Fe)", "starting_structure": "a calculated one from the Materials Project"}, "ground_state": {"method": "r²SCAN+U", "program": "dft", "energy_above_hull_meV_per_atom": 2, "magnetic_order": "ferromagnetic", "kind_of_order_is_decided_in_this_method": false}, "notes_on_the_results": {"notes": ["Electrons, whose edge lies at Γ: 10.5 mₑ at 5° from the normal to the ab plane, 16.4 at 5° from a and 360 along b, with a harmonic mean of 18.9. Their density-of-states mass, that of one band with both spins which would hold as many carriers as all their valleys do, is 9.09 mₑ. At the edge's own wavevector, the next band of its spin lies 0.01 eV higher. Among the states within 0.1 eV of the edge, that vertical distance falls to zero. The other spin's edge lies about 0.10 eV higher.", "Holes, whose edge lies at the zone-boundary point k = (0, 0, 0.5): 32.8 mₑ at 3° from a, 51 at 3° from the normal to the ab plane and 360 along b, with a harmonic mean of 57. Their density-of-states mass, that of one band with both spins which would hold as many carriers as all their valleys do, is 19.6 mₑ. Two bands of one spin meet at the edge, to within 5 meV. The other spin's edge lies about 0.76 eV lower.", "The remaining notes are on the crystal's structure and ground state.", "The magnetic order is undecided, since the lowest states are too close to rank with confidence.", "The gap depends on the order: in r²SCAN+U and on the same k-points, another state, with opposed spins and no net moment, has a gap that is 0.08 eV wider."], "on_the_method": {"known_error": "We have no test on magnets or on bands as narrow as its electrons' and holes', whose masses depend strongly on the functional and the U, and whose real carriers often hop as small polarons."}}, "run_times": {"this_property": ["r²SCAN+U single point with band energies, 5 runs (28 atoms, 128 k-points, spin-polarised): from 35 s (bands at 78 k-points) to 2.5 min (bands at 320 k-points) on 16 vCPUs (AMD EPYC), summing to 6.0 min.", "BoltzTraP2, band interpolation and Boltzmann transport (28 atoms, 8 bands, 196 irreducible k-points): 4 s on 4 vCPUs (Intel Xeon).", "Together these used 97 vCPU-minutes."]}}